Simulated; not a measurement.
{"step": "RuCl2(CO)3* → RuCl(CO)3* + Cl*", "face": "RuAl(100)", "about": "Part of a network of reactions for the thermal atomic layer deposition of RuAl on itself. The slab was cut from the crystal at rev-vdW-DF2's lattice (a = 2.993 Å), and is 8.8 Å thick, with its lowest 57% of atoms held and Al outermost. In rev-vdW-DF2 it had the lowest surface energy of 8 endings of 5 low-index faces that aren't polar, each in its smallest cell, at chemical potentials midway between those of the film's equilibria with its two neighbouring solids. In rev-vdW-DF2's tests of this slab with Cl, CO and an adatom, a finer k-mesh than the energies' moved an energy of adsorption by up to 0.02 eV (0.9%), a wider cell (where the site was the same) by 0.02 eV (0.9%), and more held layers by 0.02 eV (1.2%), where the percentages are of those energies' mean size.", "method": "Plane-wave PAW DFT in our DFT code. rev-vdW-DF2 made the structures and vibrations, from starts that learned potentials proposed, and r²SCAN+rVV10, optB88-vdW and RPBE are single points on those structures. optB88-vdW is close kin to rev-vdW-DF2, so their agreement shows little, and RPBE has no dispersion, so it binds large fragments too weakly. A star marks what is adsorbed. Each fragment is alone in its cell on a clean face, where a film that grows is crowded and rough. Energies are electronic, with no zero-point energy unless they say so. The slab is Al48Ru36, with its lowest 48 atoms held, in a cell of 1.07 nm² by 27.5 Å, with a dipole correction. Its k-mesh is 2×2 shifted for structures and 3×3 for energies, which are extrapolated from a Gaussian smearing of 0.2 eV. Each energy had a search for lower electronic states. rev-vdW-DF2's also tested for a magnet, and the other methods have spin only where it found one. Wavenumbers are with the slab held still, so by the reduced mass the stretch of a bond to one of its atoms is too low, by up to about half where that atom is much the lighter. Reactants and products are each at their lowest found, and apart, from runs that aren't among those timed here. For a metal complex that any cycle doses, a whole silane, H2, O2, O3 and N2O, that is only among the forms in which it lands from the gas. Free molecules and solids were relaxed in rev-vdW-DF2 too, in cells and meshes of their own, and each method has one cutoff for them and the slab. Atoms count as bonded within 1.22 times the sum of their covalent radii plus 0.1 Å, and hollows of different stacking aren't told apart.", "search": "The learned potential PET-MAD began 18 scans and 40 guesses with the bonds half made, and refined the lowest, which it also tried at 24 other places. Another learned potential climbed from 32 copies of the lowest tops. DFT tried 4 of the lowest paths, and a lower one may exist. Moves between sites and conformers are taken to be faster than the step. One calculator jumped between all these structures, which is the likely cause of any warning on its trajectory's energy.", "known_errors": ["Against 15 barriers of small molecules on Ru, Rh, Ir and NiAl, derived from measurements (three are those of functionals that match molecular beams, one of them RPBE), the mean absolute error was 0.41 eV (46% of the mean size) in rev-vdW-DF2, 0.50 (55%) in r²SCAN+rVV10, 0.35 (39%) in optB88-vdW and 0.16 (18%) in RPBE. On average rev-vdW-DF2 put the 7 from the gas 0.56 eV (77%) too low, the 5 splittings on the surface 0.29 eV (31%) too low and the 3 recombinations 0.28 eV (22%) too high. In rev-vdW-DF2, 29 differences between them of over 0.2 eV (0.87 on average) were 58% off, and 86% had the right sign. So rev-vdW-DF2 missed our pass mark (0.2 eV and 25%, with differences under 50% off and 85% right in sign). RPBE met it. Trends between faces are barely tested. No measured case had a halogen, a precursor or a large ligand, or was on Mo or a silicide.", "In all 26 whole reactions that were checked against tabulated enthalpies (of metal halides, carbonyls and RuO₄), all four methods put the way from the gaseous precursor to the film too far uphill, by a mean 1.6 to 1.9 eV a molecule (47% to 57% of the mean size). Their spread doesn't show this error, and how it's shared among the steps is unknown.", "A random 162 steps were searched again on PET-MAD alone, about three times as hard and from another seed. In rev-vdW-DF2 its top was over 0.1 eV lower (about 14% of a typical barrier) in 24, and that much higher in 11. Only 10 of the lower ones were converged saddles that lead to the products, and those were at most 0.5 eV lower.", "As a test of the program alone, VASP made r²SCAN+rVV10 single points on the same structures for 1099 steps of smaller fragments without spin. Its barriers differed from our DFT code's by a mean 0.004 eV (0.6% of their mean size), and by at most 0.03."], "outcome": "On the lowest proposed path DFT found no saddle, and its start relaxed straight to the products. The top is no stationary point: DFT relaxed it with its reacting coordinates held where PET-MAD's path was highest, and with springs on any other bond within the adsorbate that was about to part.", "top_above_the_reactants_eV": {"r²SCAN+rVV10": 0.25, "optB88-vdW": 0.19, "RPBE": 0.21}, "top_above_the_free_molecule_eV": {"r²SCAN+rVV10": -4.32, "optB88-vdW": -4.43, "RPBE": -3.02, "signs": "agree"}, "reaction_energy_eV": {"rev-vdW-DF2": -0.76, "r²SCAN+rVV10": -0.7, "optB88-vdW": -0.67, "RPBE": -0.54, "range": "0.22 eV, 33% of their mean size (0.09 eV without RPBE)", "signs": "agree"}, "rates": {"about": "By transition-state theory, at kT/h over the highest in free energy of the top and the two sides, with no tunnelling, diffusion or count of equivalent paths. Where two fragments meet, a constant is per site, and is to be multiplied by both coverages. The adsorbate's atoms vibrate harmonically on a rigid slab, with imaginary modes and those under 50 cm⁻¹ raised to that, which understates the entropy of what is loosely bound.", "°C": [200, 300, 400], "forward": {"rev-vdW-DF2_zero_point_change_to_the_top_eV": -0.01, "rev-vdW-DF2_prefactor_over_the_top_at_300_°C_per_s": "3.0e+12", "log10_rate_constant_per_s": {"rev-vdW-DF2": [10.8, 11.1, 11.3], "r²SCAN+rVV10": [9.9, 10.4, 10.7], "optB88-vdW": [10.6, 10.9, 11.2], "RPBE": [10.3, 10.7, 11.0], "range": [0.9, 0.7, 0.6], "range_without_RPBE": [0.9, 0.7, 0.6]}}, "backward": {"rev-vdW-DF2_zero_point_change_to_the_top_eV": 0.02, "rev-vdW-DF2_prefactor_over_the_top_at_300_°C_per_s": "1.0e+13", "log10_rate_constant_per_s": {"rev-vdW-DF2": [2.9, 4.7, 5.9], "r²SCAN+rVV10": [2.6, 4.4, 5.7], "optB88-vdW": [3.6, 5.3, 6.5], "RPBE": [4.7, 6.2, 7.2], "range": [2.1, 1.8, 1.5], "range_without_RPBE": [1.0, 0.9, 0.8]}}, "from_the_gas": {"about": "Of an ideal gas that is trapped at every collision, and then either leaves or takes this step, on 15 sites a nm².", "collisions_per_site_and_s_at_10_Pa": [5000.0, 4600.0, 4200.0], "log10_chance_per_collision": {"rev-vdW-DF2": [0.0, 0.0, 0.0], "r²SCAN+rVV10": [0.0, 0.0, 0.0], "optB88-vdW": [0.0, 0.0, 0.0], "RPBE": [0.0, 0.0, 0.0], "range": [0.0, 0.0, 0.0], "range_without_RPBE": [0.0, 0.0, 0.0]}}}, "in_rev-vdW-DF2": {"apart": {"RuCl2(CO)3*": "Ru to 1 Al; O to 1 Al; Cl to 1 Al (×2)", "RuCl(CO)3*": "Ru to 3 Al and 1 Ru; C to 4 Al and 1 Ru; O to 2 Al; Cl to 1 Al", "Cl*": "Cl to 1 Al"}, "along_the_path": {"top": {"eV_against_the_top_on_the_structures_mesh": 0.0, "parting_Ru1–Cl8_Å": 3.13, "bonded": "Ru to 2 Al; C to 1 Al (×2); Cl to 2 Al; Cl to 1 Al"}, "after": {"eV_against_the_top_on_the_structures_mesh": -0.51, "parting_Ru1–Cl8_Å": 5.23, "bonded": "Ru to 2 Al; C to 1 Al; O to 1 Al; Cl to 1 Al (×2)"}}, "at_the_top": {"bonds_to_the_slab_Å": {"Ru1–Al(s)": [2.76, 2.9], "C2–Al(s)": [2.1], "C6–Al(s)": [2.51], "Cl8–Al(s)": [2.31, 2.8], "Cl9–Al(s)": [2.28]}, "own_bonds_Å": {"Ru1–C2": 2.02, "C2–O3": 1.18, "Ru1–C4": 1.89, "C4–O5": 1.15, "Ru1–C6": 1.85, "C6–O7": 1.17, "Ru1–Cl9": 2.52}, "bader_charge_e": -2.31, "bader_charges_e": {"Ru1": 0.44, "C2": 0.44, "O3": -1.1, "C4": 0.97, "O5": -1.09, "C6": 0.72, "O7": -1.13, "Cl8": -0.83, "Cl9": -0.74}, "work_function_eV": {"clean": 3.36, "with_it": 4.85}, "wavenumbers_cm-1": "42i 33 43 52 58 84 86 94 97 106 132 194 219 229 244 333 376 413 420 445 465 524 547 591 1776 1897 2014", "structure_Å": "Ru1 0.00 0.00 2.23; C2 -0.10 2.02 2.26; O3 -0.28 2.79 3.14; C4 0.09 -0.43 4.07; O5 0.12 -0.70 5.19; C6 -1.83 -0.06 2.50; O7 -2.93 0.00 2.90; Cl8 0.30 -3.12 2.20; Cl9 2.51 0.14 2.42; Al(s) -1.61 -0.53 0.05; Al(s) 0.06 2.04 0.16; Al(s) -0.72 -4.60 0.05; Al(s) 0.86 -2.23 0.13; Al(s) 2.60 0.31 0.15"}}, "doubts": ["Some of these results are doubtful; see the notes after them."], "notes_on_the_results": {"doubts": ["On PET-MAD the molecule broke as it landed in 28 of 112 tries, so it probably also has a faster way to split than this one."]}, "run_times": ["a search for a fragment's poses with the learned potential PET-MAD (93 atoms): 1,838 s on 16 vCPUs (Intel Xeon).", "a search for a step's saddles with the learned potential PET-MAD (93 atoms): 855 s on 16 vCPUs (AMD EPYC).", "rev-vdW-DF2 search for a saddle and its ends in our DFT code, with the learned potential PET-MAD choosing the steps, 2 runs (93 atoms): 463 to 1,978 s each on 16 vCPUs (AMD EPYC, Intel Xeon).", "rev-vdW-DF2 relaxation of a slab in our DFT code (84 atoms): 28 s on 16 vCPUs (AMD EPYC).", "rev-vdW-DF2 single point on a slab in our DFT code, with a search for lower electronic states, 3 runs (84 to 93 atoms): 16 to 460 s each on 16 vCPUs (AMD EPYC, Intel Xeon).", "r²SCAN+rVV10 single point on a slab in our DFT code, with a search for lower electronic states, 2 runs (84 to 93 atoms): 105 to 713 s each on 16 vCPUs (AMD EPYC, Intel Xeon).", "optB88-vdW single point on a slab in our DFT code, with a search for lower electronic states, 2 runs (84 to 93 atoms): 30 to 55 s each on 16 vCPUs (AMD EPYC).", "RPBE single point on a slab in our DFT code, with a search for lower electronic states, 2 runs (84 to 93 atoms): 25 to 40 s each on 16 vCPUs (AMD EPYC).", "searches for saddles and their ends with a learned potential, and not DFT (93 atoms): 13 s on one shared H100.", "rev-vdW-DF2 force constants of an adsorbate by finite differences in our DFT code, 2 runs (93 atoms): 488 to 1,427 s each on 16 vCPUs (Intel Xeon)."]}